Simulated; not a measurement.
{"formula": "CuAu8", "space_group": "I4/mmm", "property": "relaxed structure and formation energy", "method": {"name": "r²SCAN", "program": "dft", "known_error": "On alloys and other crystals with few anions or none in our tests, it missed measured formation enthalpies by 0.05 eV per atom and volumes by 1.5% on average. Its competing phases and elements may have used any of our builds. Put on one zero, their energies agreed within 0.13 meV per atom in nine of ten, but about one magnetic run in fifty ended in another state."}, "notes": ["A learned potential took the relaxation's first steps, and DFT finished it. No distortion of lower symmetry was looked for, except any that an order of spins or orbitals brings, so the crystal may be unstable against one.", "The values with spin–orbit coupling rest on a further run, with no atom moved. All the others leave it out.", "The hull is built from a list of measured and predicted phases of these elements, in the same method. Most of those were relaxed by a learned potential and then loosely by DFT, which in a few left the potential's cell as it was.", "In our tests the cohesive energies of 22 transition metals missed by 0.4 eV per atom on average, and a compound carries its elements' errors in proportion.", "The states at the Fermi level are averaged over about 0.1 eV.", "A label such as Au1 counts that element's sites, in the structure's order.", "The formation energy is relative to fcc Cu and fcc Au.", "Our list of phases has no other structure of this formula, so none was compared."], "structure": {"cell": {"a": 8.668, "c": 4.057}, "sites": [["Cu", "2a", 0, 0, 0], ["Au", "8h", 0.3382, 0.3382, 0], ["Au", "8i", 0.3288, 0, 0]], "relaxed_in": "r²SCAN", "before_relaxation": {"source": "a calculated one from the Alexandria database", "space_group": "I4/mmm", "cell": {"a": 8.961, "c": 3.938}, "sites": [["Cu", "2a", 0, 0, 0], ["Au", "8h", 0.3391, 0.3391, 0], ["Au", "8i", 0.33, 0, 0]]}}, "values": {"formation_energy_eV_per_atom": -0.01, "energy_above_hull_meV_per_atom": 6, "cohesive_energy_eV_per_atom": 3.48, "band_gap_eV": 0.0, "states_at_fermi_level_per_eV_per_atom": 0.27, "unenhanced_sommerfeld_coefficient_mJ_per_K2_per_mol_of_atoms": 0.64, "density_g_per_cm3": 17.86, "volume_Å3_per_atom": 16.94, "magnetic_order": "none", "formation_energy_with_spin_orbit_eV_per_atom": -0.014, "band_gap_with_spin_orbit_eV": 0.0, "states_at_fermi_level_with_spin_orbit_per_eV_per_atom": 0.29, "dimensions_of_bonding": 3, "is_polar": false, "nearest_neighbours_Å": {"Au–Au": 2.81, "Cu–Au": 2.84}, "neighbours": {"Cu": "12 Au (8 at 2.84 and 4 at 2.85 Å) [cuboctahedron]", "Au1": "10 Au at 2.81 to 2.96 Å and 2 Cu at 2.84 Å [cuboctahedron]", "Au2": "1 Cu at 2.85 Å and 11 Au at 2.86 to 2.97 Å [cuboctahedron]"}, "lowest_mixture_of_other_formulas": [{"formula": "Au", "share_of_atoms": 0.667}, {"formula": "CuAu2", "space_group": "I4/mmm", "share_of_atoms": 0.333, "formation_energy_eV_per_atom": -0.046, "structure_is_from": "Alexandria"}], "energy_above_that_mixture_meV_per_atom": 6}, "notes_on_the_results": {"notes": ["The relaxed crystal is itself among the listed phases, one from Alexandria.", "No lower state came from starting with parallel spins."]}, "run_times": {"relaxation_and_ground_state": ["The learned potential PET-MAD, first guess at the structure, which DFT may not use (9 atoms): 18 s on 4 vCPUs (AMD EPYC).", "r²SCAN single point, 5 runs (9 atoms): from 11 s (81 k-points, spin-polarised) to 23 s (648 k-points) on 4 vCPUs (Intel Xeon), summing to 77 s.", "r²SCAN relaxation, 2 runs (9 atoms): 20 s (320 k-points, 6 steps) and 41 s (648 k-points, 5 steps) on 4 vCPUs (Intel Xeon 6975P-C).", "r²SCAN single point with band energies (9 atoms, 320 k-points, bands at 150 k-points): 30 s on 4 vCPUs (Intel Xeon 6975P-C).", "r²SCAN single point with density of states (9 atoms, 192 k-points, 1,536-point k-mesh for the density of states): 24 s on 4 vCPUs (Intel Xeon 6975P-C).", "r²SCAN+SOC single point with density of states (9 atoms, 192 k-points, 1,536-point k-mesh for the density of states): 56 s on 4 vCPUs (AMD EPYC 9R45).", "Together these used 18 vCPU-minutes."]}}